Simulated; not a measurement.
{"material": "amorphous Al₃₉B₂₂Ca₂₀Si₁₉ oxide", "family": "silicate glasses and oxynitrides", "design": {"base": "Al", "second": "Si", "second_percent": 19, "third": "Ca", "third_percent": 20, "fourth": "B", "fourth_percent": 22, "nitrogen": 0}, "nominal_atomic_percent": {"Al": 15.63, "B": 8.82, "Ca": 8.02, "O": 59.92, "Si": 7.62}, "method": "One cell of this glass, which learned potentials quenched from the melt and DFT then relaxed. One cell's values scatter about the glass's. Springs kept the hot anions from pairing. So fast a quench leaves more disorder than a real glass has, and the composition may really crystallise or unmix. VASP then calculated the cells in r²SCAN+rVV10 at one k-point, without spin. A learned potential proposes how the ions follow a strain or a field, and directions in which it slides are pinned. That can leave one cell's modulus a fifth too high. The moduli are Voigt's averages, an upper bound. Neighbours are counted within 1.32 times the cation's usual distance to its three nearest anions, and their means are over the cations. The mean bond length averages each kind of bond's median. The formation energy is from the elements' crystals and molecules, with no correction. The electrons' responses are plain r²SCAN's. The spectrum is of independent electrons on a finer mesh, with the empty bands raised by HSE06's shift. Tauc's line is fitted where α is 30,000 to 200,000 per cm, and no gap is given where it ends well below the cells' lowest transitions. The index is at 633 nm, from ε∞ in a finite field, with that spectrum's dispersion.", "check_against_measurements": {"summary": "Against measurements on dense films and bulk glasses of oxides and oxynitrides, this method's mean error, and its root-mean-square error in a change, were: density 1% low and 5% (45 cases); Young's modulus 18% low and 21% (29 cases); index 1% high and 3% (34 cases); dielectric constant κ 3% low and 37% (76 cases); Tauc gap 13% low and 23% (31 cases, and 1 with no value). Over amorphous materials of all sorts, they were 1% high and 2% for 50 bond lengths, and 1% high and 13% for 53 coordination numbers. No formation energy or thermal conductivity was compared.", "properties": {"density": {"bar": "met", "least_change_taken_as_resolved": "12%"}, "Young's modulus": {"bar": "missed, with an error in a change of 21% (23% among films), against a bar of 11% and 64% for predicting no change", "least_change_taken_as_resolved": "26%"}, "refractive index": {"bar": "missed, with an error in a change of 4.1% among films, against a bar of 3.5% and 19% for predicting no change", "least_change_taken_as_resolved": "7%"}, "dielectric constant κ": {"bar": "missed, with an error in a change of 37% (45% among films), against a bar of 15% and 90% for predicting no change", "least_change_taken_as_resolved": "57%"}, "Tauc gap": {"bar": "missed, with an error in a change of 23%, against a bar of 9% and 39% for predicting no change", "least_change_taken_as_resolved": "26%"}, "mean bond length": {"bar": "missed, with an error in a change of 2.7% among films, against a bar of 2% and 22% for predicting no change", "least_change_taken_as_resolved": "4%"}, "mean coordination number": {"bar": "missed, with an error in a change of 13% (15% among films), against a bar of 10% and 69% for predicting no change", "least_change_taken_as_resolved": "17%"}}}, "atoms_in_the_cell": {"Al": 16, "B": 8, "Ca": 8, "O": 58, "Si": 7}, "density_g_per_cm3": 2.652, "youngs_modulus_gpa": 73.557, "mean_coordination": 4.333, "mean_bond_length_angstrom": 1.87, "formation_energy_ev_per_atom": -3.102, "static_dielectric_constant": 6.951, "refractive_index": 1.596, "tauc_gap_ev": 6.45, "bulk_modulus_gpa": 58.331, "shear_modulus_gpa": 28.514, "electronic_dielectric_constant": 2.512, "hse06_gap_between_levels_at_gamma_ev": 5.781, "failures": [], "structure_from_the_learned_potential": {"cubic_cell_side_angstrom": 10.72, "positions_angstrom": {"Al": [[7.464, 9.377, 7.943], [10.379, 3.929, 8.549], [5.49, 5.275, 5.165], [8.348, 5.331, 10.142], [0.285, 6.421, 7.128], [2.118, 0.53, 6.423], [0.763, 4.183, 0.261], [10.509, 0.557, 5.07], [7.616, 3.027, 8.553], [7.34, 3.178, 1.308], [3.302, 5.521, 7.39], [3.308, 3.444, 0.843], [2.812, 2.751, 8.878], [0.825, 8.062, 9.939], [7.004, 10.187, 1.785], [1.612, 5.1, 4.852]], "B": [[6.422, 1.408, 10.54], [9.838, 8.369, 5.24], [1.349, 1.284, 1.033], [10.719, 5.19, 2.908], [8.058, 1.305, 6.49], [5.569, 8.889, 3.86], [1.25, 7.158, 3.081], [5.106, 3.997, 2.881]], "Ca": [[6.031, 6.558, 8.464], [6.342, 6.585, 1.879], [10.13, 0.496, 8.718], [2.371, 1.667, 3.517], [9.864, 8.836, 2.531], [2.45, 8.576, 5.04], [3.276, 9.164, 1.6], [8.804, 3.851, 5.455]], "O": [[7.479, 4.751, 8.702], [4.655, 6.579, 0.543], [0.045, 7.765, 6.013], [0.007, 0.993, 0.808], [8.0, 7.022, 9.863], [7.54, 4.914, 0.893], [5.958, 8.911, 8.778], [5.899, 0.602, 9.577], [6.453, 9.772, 3.377], [7.327, 2.401, 6.939], [8.918, 1.509, 5.452], [8.008, 0.103, 7.168], [8.721, 0.019, 2.153], [3.691, 9.779, 9.751], [2.708, 9.687, 7.164], [9.316, 2.565, 8.656], [0.177, 4.387, 1.899], [3.932, 3.386, 2.439], [10.024, 4.783, 10.094], [6.587, 1.135, 1.129], [1.863, 5.873, 6.448], [7.828, 8.566, 1.221], [2.246, 7.578, 0.13], [1.427, 8.468, 2.876], [10.656, 1.376, 3.426], [0.535, 6.953, 8.701], [1.14, 9.71, 9.341], [3.574, 6.118, 8.975], [1.253, 3.535, 9.208], [6.142, 7.713, 4.48], [6.287, 3.408, 2.67], [6.973, 2.617, 10.187], [1.642, 10.709, 4.802], [5.15, 3.584, 5.468], [0.426, 0.956, 6.733], [1.689, 2.641, 0.891], [5.524, 9.519, 0.764], [7.443, 7.951, 6.874], [9.871, 9.632, 4.811], [10.149, 4.873, 7.095], [8.547, 9.502, 9.366], [8.826, 7.581, 4.641], [7.221, 5.654, 5.446], [2.487, 1.082, 8.432], [3.502, 1.496, 5.872], [3.362, 3.688, 7.422], [10.69, 4.769, 4.243], [4.683, 6.083, 6.507], [2.275, 0.465, 1.519], [5.083, 5.278, 3.44], [10.168, 8.255, 0.276], [2.137, 6.424, 3.826], [0.035, 6.589, 2.696], [2.446, 5.001, 0.441], [8.879, 2.639, 1.834], [4.24, 8.905, 3.696], [2.527, 3.64, 4.925], [3.995, 2.921, 10.106]], "Si": [[8.623, 8.351, 10.529], [3.72, 3.066, 5.903], [7.423, 7.281, 5.401], [9.686, 1.309, 2.113], [2.542, 10.183, 8.698], [5.301, 9.839, 9.932], [3.252, 6.335, 10.564]]}}, "structure_relaxed_by_dft": {"cubic_cell_side_angstrom": 10.713, "positions_angstrom": {"Al": [[7.467, 9.365, 7.937], [10.368, 3.921, 8.547], [5.489, 5.284, 5.157], [8.334, 5.319, 10.145], [0.282, 6.418, 7.129], [2.119, 0.532, 6.423], [0.761, 4.176, 0.263], [10.511, 0.569, 5.057], [7.603, 3.022, 8.542], [7.337, 3.169, 1.316], [3.297, 5.524, 7.382], [3.313, 3.449, 0.842], [2.814, 2.752, 8.865], [0.82, 8.059, 9.943], [6.998, 10.193, 1.79], [1.603, 5.091, 4.847]], "B": [[6.4, 1.413, 10.535], [9.83, 8.377, 5.242], [1.368, 1.275, 1.023], [10.697, 5.191, 2.903], [8.054, 1.297, 6.472], [5.56, 8.897, 3.867], [1.23, 7.157, 3.066], [5.131, 3.991, 2.89]], "Ca": [[6.023, 6.547, 8.472], [6.348, 6.609, 1.863], [10.122, 0.494, 8.718], [2.399, 1.641, 3.51], [9.836, 8.823, 2.542], [2.439, 8.569, 5.036], [3.268, 9.142, 1.603], [8.8, 3.846, 5.447]], "O": [[7.47, 4.748, 8.701], [4.657, 6.574, 0.534], [0.027, 7.767, 6.029], [0.026, 0.976, 0.789], [7.989, 7.012, 9.871], [7.521, 4.908, 0.903], [5.961, 8.893, 8.775], [5.881, 0.597, 9.572], [6.444, 9.781, 3.381], [7.321, 2.393, 6.931], [8.917, 1.509, 5.431], [8.009, 0.094, 7.158], [8.717, 0.023, 2.138], [3.686, 9.757, 9.744], [2.695, 9.674, 7.162], [9.302, 2.559, 8.653], [0.184, 4.387, 1.897], [3.955, 3.386, 2.432], [10.01, 4.774, 10.092], [6.57, 1.144, 1.137], [1.857, 5.871, 6.438], [7.819, 8.566, 1.231], [2.24, 7.575, 0.138], [1.412, 8.472, 2.872], [10.669, 1.37, 3.401], [0.535, 6.955, 8.699], [1.131, 9.705, 9.345], [3.557, 6.125, 8.965], [1.249, 3.524, 9.206], [6.134, 7.721, 4.495], [6.312, 3.386, 2.702], [6.963, 2.616, 10.179], [1.648, 10.703, 4.802], [5.143, 3.591, 5.452], [0.428, 0.965, 6.726], [1.7, 2.637, 0.898], [5.525, 9.51, 0.77], [7.464, 7.936, 6.878], [9.876, 9.638, 4.803], [10.146, 4.865, 7.092], [8.54, 9.497, 9.367], [8.816, 7.594, 4.625], [7.224, 5.652, 5.436], [2.485, 1.078, 8.433], [3.508, 1.491, 5.883], [3.351, 3.693, 7.412], [10.67, 4.775, 4.245], [4.682, 6.081, 6.503], [2.298, 0.456, 1.51], [5.108, 5.286, 3.429], [10.16, 8.239, 0.29], [2.114, 6.411, 3.809], [0.006, 6.593, 2.686], [2.443, 4.998, 0.438], [8.895, 2.637, 1.791], [4.227, 8.908, 3.701], [2.521, 3.631, 4.915], [4.0, 2.927, 10.093]], "Si": [[8.615, 8.345, 10.531], [3.718, 3.064, 5.897], [7.422, 7.279, 5.397], [9.694, 1.306, 2.089], [2.534, 10.172, 8.698], [5.297, 9.821, 9.926], [3.246, 6.332, 10.556]]}}, "run_times": ["melt and quench on the learned potential PET-MAD-S 1.6 (with VASP's single points, to correct its pressure), 6 runs (97 to 100 atoms): 5,934 to 7,610 s each on 4 vCPUs (AMD EPYC).", "r²SCAN+rVV10 relaxation in VASP, 6 runs (97 to 100 atoms): 254 to 768 s each on 16 vCPUs (AMD EPYC).", "r²SCAN response to a field in VASP, 4 runs (97 to 100 atoms): 621 to 1,123 s each on 16 vCPUs (AMD EPYC, Intel Xeon).", "r²SCAN+rVV10 force constants in VASP, 4 runs (97 to 100 atoms): 393 to 502 s each on 16 vCPUs (AMD EPYC, Intel Xeon).", "r²SCAN+rVV10 elastic constants in VASP, 5 runs (97 to 100 atoms): 526 to 693 s each on 16 vCPUs (AMD EPYC).", "HSE06 levels in VASP, 4 runs (97 to 100 atoms): 110 to 149 s each on 16 vCPUs (AMD EPYC).", "r²SCAN optical spectrum in VASP, 4 runs (97 to 100 atoms): 405 to 576 s each on 16 vCPUs (AMD EPYC, Intel Xeon).", "r²SCAN+rVV10 elastic constants in VASP, with no result: 554 s on 16 vCPUs (AMD EPYC)."]}